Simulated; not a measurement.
{"formula": "Zr6FeZn", "space_group": "I4/mmm", "property": "relaxed structure and formation energy", "method": {"name": "r²SCAN", "program": "dft", "known_error": "On magnetic metals in our tests, it missed measured formation enthalpies by 0.08 eV per atom and volumes by 2% on average. Its competing phases and elements may have used any of our builds. Put on one zero, their energies agreed within 0.13 meV per atom in nine of ten, but about one magnetic run in fifty ended in another state."}, "notes": ["A learned potential took the relaxation's first steps, and DFT finished it. No distortion of lower symmetry was looked for, except any that an order of spins or orbitals brings, so the crystal may be unstable against one.", "The hull is built from a list of measured and predicted phases of these elements, in the same method. Most of those were relaxed by a learned potential and then loosely by DFT, which in a few left the potential's cell as it was.", "In our tests the cohesive energies of 22 transition metals missed by 0.4 eV per atom on average, and a compound carries its elements' errors in proportion.", "The states at the Fermi level are averaged over about 0.1 eV.", "A label such as Zr1 counts that element's sites, in the structure's order.", "The formation energy is relative to ω-Zr (lower in r²SCAN than its usual form), ferromagnetic bcc Fe and hcp Zn.", "Our list of phases has no other structure of this formula, so none was compared.", "r²SCAN puts the magnetic metals Cr, Fe and Co too low in energy beside many of their compounds, so one that has been made can seem unstable, most of all where that element is among its competing phases. In our tests, the formation energies of CoSb, Co₂P, Zr₂Co, HfCo₂, FeGe, FeSi and Cr₃Si lay about 0.1 to 0.2 eV per atom above measured ones, but those of Pt's alloys with Cr or Fe (CrPt₃, FePt, FePt₃ and Fe₃Pt) lay about as far below.", "r²SCAN can give a metal moments that are too large, or that the real one lacks, and can choose the wrong order."], "values": {"formation_energy_eV_per_atom": -0.052, "energy_above_hull_meV_per_atom": 66, "cohesive_energy_eV_per_atom": 5.09, "band_gap_eV": 0.0, "states_at_fermi_level_per_eV_per_atom": 0.76, "unenhanced_sommerfeld_coefficient_mJ_per_K2_per_mol_of_atoms": 1.8, "density_g_per_cm3": 6.79, "volume_Å3_per_atom": 20.44, "magnetic_order": "antiferromagnetic", "kind_of_order_is_decided_in_this_method": true, "net_moment_μB_per_formula_unit": 0.0, "dimensions_of_bonding": 3, "is_polar": false, "nearest_neighbours_Å": {"Zr–Fe": 2.85, "Zr–Zn": 2.85, "Zr–Zr": 3.17}, "neighbours": {"Zr1": "12 Zr (4 at 3.17, 4 at 3.19 and 4 at 3.24 Å) [cuboctahedron]", "Zr2": "2 Fe at 2.85 Å, 2 Zn at 2.85 Å and 9 Zr at 3.17 to 3.40 Å", "Fe": "8 Zr at 2.85 Å and 4 Zn at 3.24 Å", "Zn": "8 Zr at 2.85 Å and 4 Fe at 3.24 Å"}, "lowest_mixture_of_other_formulas": [{"formula": "Zr", "share_of_atoms": 0.562}, {"formula": "ZrZn", "space_group": "Pm-3m", "share_of_atoms": 0.25, "formation_energy_eV_per_atom": -0.322, "structure_is_from": "the Materials Project"}, {"formula": "ZrFe2", "space_group": "Fd-3m", "share_of_atoms": 0.188, "formation_energy_eV_per_atom": -0.199, "structure_is_from": "the Materials Project"}], "energy_above_that_mixture_meV_per_atom": 66}, "structure": {"cell": {"a": 4.575, "c": 15.621}, "sites": [["Zr", "4e", 0, 0, 0.2494], ["Zr", "8g", 0, 0.5, 0.1087], ["Fe", "2a", 0, 0, 0], ["Zn", "2b", 0, 0, 0.5]], "relaxed_in": "r²SCAN", "before_relaxation": {"source": "a calculated one from the Alexandria database", "space_group": "I4/mmm", "cell": {"a": 4.597, "c": 15.398}, "sites": [["Zr", "4e", 0, 0, 0.2497], ["Zr", "8g", 0, 0.5, 0.1084], ["Fe", "2a", 0, 0, 0], ["Zn", "2b", 0, 0, 0.5]]}}, "run_times": {"relaxation_and_ground_state": ["The learned potential PET-OMat, first guess at the structure, which DFT may not use (8 atoms): 10 s on 4 vCPUs (Intel Xeon).", "r²SCAN single point, 10 runs: from 9 s (8 atoms, 243 k-points, light settings) to 34 s (16 atoms, 128 k-points, spin-polarised, light settings) on 4 vCPUs (AMD EPYC), summing to 3.1 min.", "r²SCAN single point, 6 runs (16 atoms, spin-polarised): from 12 s (256 k-points) to 22 s (144 k-points, light settings) on 16 vCPUs (AMD EPYC), summing to 98 s.", "r²SCAN relaxation, 2 runs (spin-polarised): 13 s (8 atoms, 243 k-points, 5 steps) and 27 s (16 atoms, 256 k-points, 4 steps) on 16 vCPUs (AMD EPYC).", "r²SCAN single point with band energies (16 atoms, 256 k-points, bands at 85 k-points, spin-polarised): 32 s on 16 vCPUs (AMD EPYC).", "Together these used 58 vCPU-minutes."]}}